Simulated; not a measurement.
{"fragment": "CCCC", "formula": "C4", "face": "RuAl(100)", "about": "Part of a survey of atoms and small clusters of C, B, Si and P, some with N or O, which a precursor or co-reactant might leave in the thermal atomic layer deposition of RuAl on itself. The slab was cut from the crystal at rev-vdW-DF2's lattice (a = 2.993 Å), and is 8.8 Å thick, with its lowest 57% of atoms held and Al outermost. In rev-vdW-DF2 it had the lowest surface energy of 8 endings of 5 low-index faces that aren't polar, each in its smallest cell, at chemical potentials midway between those of the film's equilibria with its two neighbouring solids. In rev-vdW-DF2's tests of this slab with Cl, CO and an adatom, a finer k-mesh than the energies' moved an energy of adsorption by up to 0.02 eV (0.9%), a wider cell (where the site was the same) by 0.02 eV (0.9%), and more held layers by 0.02 eV (1.2%), where the percentages are of those energies' mean size.", "method": "Plane-wave PAW DFT. rev-vdW-DF2 made the structures and vibrations, from starts that learned potentials proposed, and r²SCAN+rVV10, optB88-vdW and RPBE are single points on those structures. optB88-vdW is close kin to rev-vdW-DF2, so their agreement shows little, and RPBE has no dispersion, so it binds large fragments too weakly. A star marks what is adsorbed. Each fragment is alone in its cell on a clean face, where a film that grows is crowded and rough. Energies are electronic, with no zero-point energy unless they say so. The slab is Al48Ru36, with its lowest 48 atoms held, in a cell of 1.07 nm² by 25 Å, with a dipole correction. Its k-mesh is 2×2 shifted for structures and 3×3 for energies, which are extrapolated from a Gaussian smearing of 0.2 eV. Each energy had a search for lower electronic states. rev-vdW-DF2's also tested for a magnet, and the other methods have spin only where it found one. Free molecules and solids were relaxed in rev-vdW-DF2 too, in cells and meshes of their own, and each method has one cutoff for them and the slab. Atoms count as bonded within 1.22 times the sum of their covalent radii plus 0.1 Å, and hollows of different stacking aren't told apart. Wavenumbers are with the slab held still, so by the reduced mass the stretch of a bond to one of its atoms is too low, by up to about half where that atom is much the lighter.", "search": "The learned potential PET-MAD relaxed 112 starts, which were made by docking it at random sites. It then tried 64 changes to the lowest. Another learned potential relaxed 144 more starts. DFT relaxed 3 of the proposed structures.", "known_errors": ["Against 9 binding energies of H, O and small molecules on Ru, Rh and Ir, derived from measurements, the mean absolute error was 0.33 eV (29% of the mean size) in rev-vdW-DF2, 0.49 (43%) in r²SCAN+rVV10, 0.33 (29%) in optB88-vdW and 0.29 (25%) in RPBE. In rev-vdW-DF2, all of them were too strong. RPBE's error is mostly that of NH₃ and two alkanes, which it binds too weakly or not at all. In rev-vdW-DF2, 7 differences between them of over 0.2 eV (0.61 on average) were 25% off, and 100% had the right sign. So rev-vdW-DF2 missed our pass mark (0.2 eV and 25%, with differences under 50% off and 85% right in sign). Trends between faces are barely tested. No measured case had a halogen, a precursor or a large ligand, or was on Mo or a compound.", "No measured case had B, Si, P, a bare cluster or a C–C scission, and the error in an energy of formation grows with each atom.", "A random 75 early fragments were searched again, about three times as hard and from another seed. In rev-vdW-DF2 that found a state over 0.1 eV lower (3% of a mean formation energy) in 6 of them, by at most 0.8 eV. The larger ones among them had had about 50 to 65 starts on PET-MAD, where later ones have 112."], "formation_energy_eV": {"reaction": "4 CH4(g) → CCCC* + 8 H2(g)", "rev-vdW-DF2": 7.78, "r²SCAN+rVV10": 8.8, "optB88-vdW": 7.68, "RPBE": 8.75, "range": "1.12 eV, 14% of their mean size (1.12 eV without RPBE)", "signs": "agree"}, "formation_energy_per_atom_eV": {"rev-vdW-DF2": 1.95, "r²SCAN+rVV10": 2.2, "optB88-vdW": 1.92, "RPBE": 2.19}, "in_rev-vdW-DF2": {"bonded": "C to 2 Al (×4)", "bonds_to_the_slab_Å": {"C1–Al(s)": [2.01, 2.01], "C2–Al(s)": [2.29, 2.29], "C3–Al(s)": [2.29, 2.29], "C4–Al(s)": [2.01, 2.01]}, "own_bonds_Å": {"C1–C2": 1.4, "C2–C3": 1.29, "C3–C4": 1.4}, "bader_charge_e": -3.6, "bader_charges_e": {"C1": -1.26, "C2": -0.54, "C3": -0.55, "C4": -1.26}, "work_function_eV": {"clean": 3.36, "with_it": 4.17}, "largest_move_of_a_slab_atom_Å": 0.17, "wavenumbers_cm-1": "199 267 302 308 365 380 381 494 510 901 1200 1765", "poses_and_their_eV_above_it_on_the_structures_mesh": [["C to 2 Al (×4)", 0.0], ["C to 1 Al (×4)", 0.18], ["C to 2 Al (×2); C to 1 Al; C to 2 Al and 1 Ru", 0.27]], "structure_Å": "C1 0.00 0.00 1.14; C2 -0.73 -1.09 1.62; C3 -1.44 -2.17 1.62; C4 -2.17 -3.26 1.14; Al(s) -0.64 1.64 0.16; Al(s) 1.76 0.04 0.16; Al(s) -2.32 -0.81 -0.01; Al(s) 0.14 -2.45 -0.01; Al(s) -3.93 -3.30 0.16; Al(s) -1.54 -4.90 0.16"}, "run_times": ["a search for a fragment's poses with the learned potential PET-MAD (88 atoms): 618 s on 16 vCPUs (Intel Xeon).", "relaxations with a learned potential, and not DFT (88 atoms): 9 s on one shared H100.", "rev-vdW-DF2 relaxation of a slab, 4 runs (84 to 88 atoms): 28 to 89 s each on 16 vCPUs (AMD EPYC, Intel Xeon).", "rev-vdW-DF2 single point on a slab, with a search for lower electronic states, 3 runs (84 to 88 atoms): 19 to 422 s each on 16 vCPUs (AMD EPYC, Intel Xeon).", "r²SCAN+rVV10 single point on a slab, with a search for lower electronic states, 2 runs (84 to 88 atoms): 89 to 197 s each on 16 vCPUs (AMD EPYC, Intel Xeon).", "optB88-vdW single point on a slab, with a search for lower electronic states, 2 runs (84 to 88 atoms): 42 to 51 s each on 16 vCPUs (AMD EPYC, Intel Xeon).", "RPBE single point on a slab, with a search for lower electronic states, 2 runs (84 to 88 atoms): 21 to 45 s each on 16 vCPUs (AMD EPYC, Intel Xeon).", "rev-vdW-DF2 force constants of an adsorbate by finite differences in the DFT code (88 atoms): 305 s on 16 vCPUs (AMD EPYC)."]}